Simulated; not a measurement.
{"formula": "PbPa2MoO8", "space_group": "Cmmm", "property": "relaxed structure and formation energy", "method": {"name": "r²SCAN", "program": "dft", "known_error": "On compounds of Pa to Cm in our tests, with or without rVV10, it missed over 50 measured formation enthalpies by 0.07 to 0.08 eV per atom and 147 volumes by 2.2% on average. Its competing phases and elements may have used any of our builds. Put on one zero, their energies agreed within 0.13 meV per atom in nine of ten, but about one magnetic run in fifty ended in another state."}, "notes": ["A learned potential took the relaxation's first steps, and DFT finished it. No distortion of lower symmetry was looked for, except any that an order of spins or orbitals brings, so the crystal may be unstable against one.", "The values with spin–orbit coupling rest on a further run, with no atom moved and the spins started along c. All the others leave it out. With Pa to Cm we haven't tested the coupling's effect on the formation energy against measurement, and it can differ much between functionals and between programs.", "The hull is built from a list of measured and predicted phases of these elements, in the same method. Most of those were relaxed by a learned potential and then loosely by DFT, which in a few left the potential's cell as it was.", "In our tests the cohesive energies of 22 transition metals missed by 0.4 eV per atom on average, and a compound carries its elements' errors in proportion.", "In our tests the cohesive energies of Th to Cm missed by up to 1 eV per atom.", "Without spin–orbit coupling, which lowers free atoms of Tl, Pb, Bi and Po, the cohesive energy is too high.", "A label such as O1 counts that element's sites, in the structure's order.", "The formation energy is relative to fcc Pb, tetragonal Pa, bcc Mo and O₂ molecules.", "Our list of phases has no other structure of this formula, so none was compared.", "Few compounds of Pa have been made, so a missing competing phase is likelier than usual.", "Protactinium has no stable isotope, so this crystal is radioactive.", "Its gap is called direct or indirect in the zone of the magnetic cell, which is twice as large as the crystal's primitive cell and folds its bands.", "r²SCAN can choose the wrong magnetic order, or give one to a crystal that really has none."], "caution": "Some of these results are doubtful; see the notes after them.", "values": {"formation_energy_eV_per_atom": -2.846, "energy_above_hull_meV_per_atom": 168, "cohesive_energy_eV_per_atom": 6.51, "band_gap_eV": 0.73, "gap_is_direct": true, "least_direct_gap_eV": 0.73, "density_g_per_cm3": 8.26, "volume_Å3_per_atom": 14.97, "magnetic_order": "antiferromagnetic", "kind_of_order_is_decided_in_this_method": true, "net_moment_μB_per_formula_unit": 0.0, "formation_energy_with_spin_orbit_eV_per_atom": -2.835, "band_gap_with_spin_orbit_eV": 0.72, "dimensions_of_bonding": 3, "is_polar": false, "nearest_neighbours_Å": {"Mo–O": 2.01, "Pa–O": 2.15, "Pb–O": 2.37}, "neighbours": {"Pb": "6 O (2 at 2.37 and 4 at 2.51 Å) [PbO₆ octahedron, angles 66 to 114°]", "Pa": "6 O (2 at 2.15, 2 at 2.20 and 2 at 2.24 Å) [PaO₆ octahedron, angles 68 to 107°]", "Mo": "6 O (4 at 2.01 and 2 at 2.18 Å) [MoO₆ octahedron, angles 87 to 93°]", "O1": "2 Pa at 2.20 Å and 1 Pb at 2.37 Å", "O2": "1 Mo at 2.18 Å and 2 Pa at 2.24 Å", "O3": "1 Mo at 2.01 Å, 1 Pa at 2.15 Å and 1 Pb at 2.51 Å"}, "shortest_distances_of_other_pairs_Å": {"Pa–Pa": 3.47, "Pb–Mo": 3.56, "Pa–Mo": 3.91, "Pb–Pa": 3.95}, "lowest_mixture_of_other_formulas": [{"formula": "PbPa2O6", "space_group": "P-3m1", "share_of_atoms": 0.75, "formation_energy_eV_per_atom": -3.316, "structure_is_by_analogy": true}, {"formula": "MoO2", "space_group": "P2_1/c", "share_of_atoms": 0.25, "formation_energy_eV_per_atom": -2.11, "structure_is_from": "the Materials Project"}], "energy_above_that_mixture_meV_per_atom": 168}, "structure": {"cell": {"a": 7.009, "b": 7.196, "c": 7.122}, "sites": [["Pb", "2a", 0, 0, 0], ["Pa", "4l", 0, 0.5, 0.2561], ["Mo", "2d", 0, 0, 0.5], ["O", "4i", 0, 0.3292, 0], ["O", "4j", 0, 0.3032, 0.5], ["O", "8o", 0.1961, 0, 0.2949]], "relaxed_in": "r²SCAN", "before_relaxation": {"source": "a calculated one from the Alexandria database", "space_group": "Cmmm", "cell": {"a": 7.1, "b": 7.302, "c": 7.161}, "sites": [["Pb", "2a", 0, 0, 0], ["Pa", "4l", 0, 0.5, 0.2554], ["Mo", "2d", 0, 0, 0.5], ["O", "4i", 0, 0.3304, 0], ["O", "4j", 0, 0.3062, 0.5], ["O", "8o", 0.1989, 0, 0.2922]]}}, "notes_on_the_results": {"notes": ["Through its 6 O, Pb shares edges with 2 Mo, and corners with 8 Pa. Through its 6 O, Pa shares edges with 2 Pa, and corners with 4 Pb and 4 Mo. Through its 6 O, Mo shares edges with 2 Pb, and corners with 8 Pa.", "Spin–orbit coupling changes the gap by at most a third, and on average narrows the direct gaps by under a third of the least one, so the bands are taken not to be inverted by it.", "Without a U, the gap in r²SCAN of a compound with moments on an open d shell can be several times too narrow."]}, "run_times": {"relaxation_and_ground_state": ["The learned potential PET-MAD, first guess at the structure, which DFT may not use (12 atoms): 14 s on 4 vCPUs (Intel Xeon).", "r²SCAN single point, 8 runs: from 8 s (12 atoms, 72 k-points, light settings) to 26 s (24 atoms, 32 k-points, spin-polarised, light settings) on 4 vCPUs (Intel Xeon), summing to 2.3 min.", "r²SCAN single point, 4 runs (spin-polarised): from 7 s (24 atoms, 32 k-points, light settings) to 32 s (12 atoms, 256 k-points) on 16 vCPUs (Intel Xeon), summing to 82 s.", "r²SCAN relaxation (12 atoms, 108 k-points, spin-polarised, 6 steps): 9 s on 16 vCPUs (Intel Xeon).", "r²SCAN single point with band energies, 3 runs (24 atoms, spin-polarised): from 16 s (32 k-points, bands at 8 k-points) to 46 s (128 k-points, bands at 23 k-points) on 16 vCPUs (Intel Xeon), summing to 98 s.", "r²SCAN+SOC single point with band energies, 2 runs (24 atoms, 32 k-points): 29 s (with a search for the band edges over many further k-points) and 30 s (bands at 8 k-points) on 16 vCPUs.", "Together these used 76 vCPU-minutes."]}}